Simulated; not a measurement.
{"subject": "A step of wet etching: the Si–O bond of Si(OSiH₃)(OH)₂–OSiH₃, attacked in water by HF, with 4 further water molecules", "context": "The cluster is a free molecule that stands for one site of SiO₂, with no lattice to hold it. The etchant is met in dilute HF. Clusters and etchants are crossed systematically, so this needn't be a workable etch, and one step's rate isn't a film's etch rate.", "cluster_smiles": "O[Si:1](O)(O[SiH3])[O:2][SiH3]", "etchant_smiles": "[FH:3]", "numbered_atoms": "1 is the centre, 2 leaves it, and 3 or an atom like it attacks. Protons on N, O, S and halogens are free to move, so the names are of the starting forms.", "total_charge": 0, "method": {"search": "A learned potential (OrbMol-v2), with a correction for the solvent that we fitted to DFT, searched at random for the complexes, intermediates and saddles, with protons passing directly or by way of the other molecules. It kept only paths on which the named etchant breaks the named bond, though a water may bind the centre too, and which leave the cluster's other bonds whole. So an attack by another of the molecules, on another bond or on a capping group may be faster. Most of that search ran on a quicker network that we taught to copy the potential, which then refined the lowest. All structures are closed shells, so no path by way of radicals, or of the solid's own electrons and holes, was searched.", "structures_and_vibrations": "B3LYP-D4 in PySCF, in a C-PCM continuum of water with SMD's radii (but at least 2 Å for metals), then converged the lowest candidates, followed each saddle downhill to both its ends by relaxations in short steps, and gave the vibrations, by differences of its forces. Its basis is def2-SVP on H to F, and def2-TZVP on heavier atoms without the main groups' f functions, with diffuse functions on N, chalcogens and halogens. Every structure, vibration and energy here is from DFT or beyond. ", "energies": "Final energies are single points by PySCF, in the def2-TZVPD basis with density fitting, in SMD's continuum of water at 25 °C, with SMD18's radii for Br and I and at least 2 Å for each metal. Elements past Kr have def2's scalar-relativistic core potentials, and there is no other relativity, no spin–orbit coupling and no counterpoise correction. The second continuum is C-PCM, with 1.2 times the van der Waals radii (1.32 Å for H, and at least 2.4 Å for metals) and no surface tensions. The values in a vacuum are on the same structures. There most ions with two or more negative charges don't bind their last electrons, which only the basis holds in. CCSD(T) is a composite estimate of its basis limit in a vacuum, with ωB97M-V's solvation energy added: Hartree–Fock in quadruple zeta, MP2's correlation extrapolated from triple and quadruple zeta (both by PySCF), and Psi4's DLPNO-CCSD(T) less its local MP2 in triple zeta, with its normal cut-offs, but for a tight one on pairs and looser ones on triples. The bases are jun-cc-pV(n+d)Z for H, B to F and Al to Cl, cc-pwCVnZ for the d block, and aug-cc-pwCVnZ less its highest diffuse shell for the heavier p block, with core potentials from Cu on. The d block's outer cores and the heavier p block's d shells are correlated, and other cores are frozen. On 14 small reactions of ours, the local approximation was 0.014 eV (0.6% of their mean size) from canonical CCSD(T) on average, and at most 0.04 eV (3%), and bound every complex a little too weakly.", "charges_and_bond_orders": "Charges, Wiberg's bond orders (both in intrinsic atomic orbitals) and frontier levels are ωB97M-V's in SMD. Atoms are numbered by their lines in that point's own structure, and angles are in degrees.", "free_energies": "A free energy adds to each method's energy the zero-point and thermal terms of a rigid rotor and harmonic oscillator, with Grimme's free-rotor entropy for soft modes, at 1 mol/L. Each state is the lowest arrangement that was found for it, with no symmetry number or entropy of conformers, so values are for one bond. Changes of conformer and of hydrogen bonds, the moves of protons away from an intermediate's centre or within the reactants' and products' complexes, and a metal's uptake of water are all taken to be fast.", "barriers_and_rates": "The barrier is the largest rise in free energy along the path, from the separate reactants, their complex, or any intermediate that is reached before that rise's top. B3LYP-D4, with estimated thermal terms, judges which minima off the path are so reached. But where such a minimum seemed deep enough to raise the barrier, and its way in lay within about 30 kJ/mol of that top, ωB97M-V at 25 °C settles it for all methods. Every method's barrier is along the path that is lowest by ωB97M-V, which needn't be its own lowest. Rates are Eyring's, with no tunnelling or recrossing. The continuum is that of pure water at 25 °C at every temperature, which is a rough stand-in for a hot or concentrated bath, and its own entropy is counted in the energy. Bringing molecules together costs a gas's entropy here, so a barrier from the separate reactants probably grows too fast with temperature, by roughly 15 kJ/mol in 100 K, and these rates give no reliable activation energy."}, "known_errors": "These calculations missed their check against measurements, in every method. On 31 measured rates of molecules in water, ωB97M-V's barriers are 13 kJ/mol (17%) off on average, which is over a hundredfold in rate. It orders 49 of 53 clearly different pairs of molecules' rates rightly, but its differences are about as far off as the measured ones are large. Against 19 etch rates of Si, Ge and their compounds, each taken as one site's barrier, it's 27 kJ/mol (30%) off, and orders only 16 of 21 clear pairs rightly, so it doesn't predict selectivities. Its 22 activation energies are 30 kJ/mol (51%) too low on average. No molecule tested an oxidation, fluoride's attack on Si, or any bond of Si or Ge but Si–O, and nothing tested HfO₂, ZrO₂, a low-k film or any III–V compound but AlN. For Si–O bonds, ωB97M-V's barriers are 13 kJ/mol (19%) too high on average for four methylsiloxanes with H₃O⁺ and OH⁻, but 30 (30%) too low against six etch rates of silica. In our own tests, three new searches in place of the one, with an earlier and less thorough way of following them up, moved 102 barriers by 4 kJ/mol (6%) on average, 13 of them by over 10, and by at most 26. Converging and vibrating the structures again in a triple-zeta basis on every atom moved 21 smaller cases' barriers by 1.2 kJ/mol (1.4%) on average, and by at most 4. The forces leave out the grid's response. Adding it, on a finer grid, moved 34 structures' free energies by 0.3 kJ/mol on average (0.4% of a typical barrier), and by at most 3.", "separate_reactants": {"about": "The zero of every level is the cluster alone at 1 mol/L, and the etchant together with its waters at 1 mol/L, each in the continuum.", "cluster": {"centre": "Si2", "centre's_charge": 1.96, "centre's_neighbours": [{"atoms": "Si2–O6", "group": "O(Si), which leaves", "length_ang": 1.619, "bond_order": 0.73, "charge": -1.02, "hydrogen_bonds_accepted": 0}, {"atoms": "Si2–O1", "group": "OH", "length_ang": 1.633, "bond_order": 0.76, "charge": -0.91, "hydrogen_bonds_accepted": 0, "angle_from_the_leaving_atom": 105}, {"atoms": "Si2–O3", "group": "OH", "length_ang": 1.636, "bond_order": 0.75, "charge": -0.91, "hydrogen_bonds_accepted": 0, "angle_from_the_leaving_atom": 112}, {"atoms": "Si2–O4", "group": "O(Si)", "length_ang": 1.619, "bond_order": 0.72, "charge": -1.02, "hydrogen_bonds_accepted": 0, "angle_from_the_leaving_atom": 111}], "highest_filled_eV": -11.099, "lowest_empty_eV": 0.637, "imaginary_modes_counted_as_real_per_cm": ["16i"]}, "etchant_with_its_waters": {"molecules": "HF + 4 H₂O", "highest_filled_eV": -11.544, "imaginary_modes_counted_as_real_per_cm": ["13i"]}}, "mechanism": "associative: the centre takes a new group, and the bond breaks afterwards", "lowest_path_found": [{"point": "the reactants' complex", "molecules": "Si₃H₈O₄ + HF + 4 H₂O", "free_energy_at_25_C_kJ_per_mol": {"ωB97M-V": 20.2, "PBE0-D3(BJ)": 14.5, "r²SCAN-D4": 11.2, "LC-ωPBE-D3(BJ)": 21.7, "ωB97M-V in C-PCM": 25.6}, "energy_without_thermal_terms_by_ωB97M-V_kJ_per_mol": -46.6, "centre": "Si2", "centre's_charge": 1.94, "centre's_neighbours": [{"atoms": "Si2–O6", "group": "O(Si), which leaves", "length_ang": 1.617, "bond_order": 0.74, "charge": -1.01, "hydrogen_bonds_accepted": 0}, {"atoms": "Si2–O1", "group": "OH", "length_ang": 1.635, "bond_order": 0.75, "charge": -0.9, "hydrogen_bonds_accepted": 1, "angle_from_the_leaving_atom": 107}, {"atoms": "Si2–O3", "group": "OH", "length_ang": 1.636, "bond_order": 0.74, "charge": -0.91, "hydrogen_bonds_accepted": 1, "angle_from_the_leaving_atom": 113}, {"atoms": "Si2–O4", "group": "O(Si)", "length_ang": 1.619, "bond_order": 0.73, "charge": -1.02, "hydrogen_bonds_accepted": 0, "angle_from_the_leaving_atom": 109}], "imaginary_modes_counted_as_real_per_cm": ["8i"]}, {"point": "saddle 1", "what": "Between the two ends of its descents, Si2–F8 forms.", "unstable_mode_per_cm": "148i", "that_mode_mostly_changes": ["Si2–F8"], "free_energy_at_25_C_kJ_per_mol": {"ωB97M-V": 59.5, "PBE0-D3(BJ)": 61.1, "r²SCAN-D4": 50.0, "LC-ωPBE-D3(BJ)": 64.1, "ωB97M-V in C-PCM": 69.3}, "energy_without_thermal_terms_by_ωB97M-V_kJ_per_mol": -21.1, "centre": "Si2", "centre's_charge": 1.91, "centre's_neighbours": [{"atoms": "Si2–O6", "group": "O(Si), which leaves", "length_ang": 1.633, "bond_order": 0.72, "charge": -1.01, "hydrogen_bonds_accepted": 0}, {"atoms": "Si2–O1", "group": "OH", "length_ang": 1.66, "bond_order": 0.7, "charge": -0.87, "hydrogen_bonds_accepted": 1, "angle_from_the_leaving_atom": 115}, {"atoms": "Si2–O3", "group": "OH", "length_ang": 1.657, "bond_order": 0.71, "charge": -0.87, "hydrogen_bonds_accepted": 1, "angle_from_the_leaving_atom": 115}, {"atoms": "Si2–O4", "group": "O(Si)", "length_ang": 1.652, "bond_order": 0.67, "charge": -1.03, "hydrogen_bonds_accepted": 0, "angle_from_the_leaving_atom": 103}, {"atoms": "Si2–F8", "group": "F", "length_ang": 2.263, "bond_order": 0.19, "charge": -0.69, "hydrogen_bonds_accepted": 1, "angle_from_the_leaving_atom": 83}]}, {"point": "intermediate 1", "what": "an adduct", "molecules": "Si₃H₈O₄F⁻ + H₃O⁺ + 3 H₂O", "free_energy_at_25_C_kJ_per_mol": {"ωB97M-V": 41.9, "PBE0-D3(BJ)": 42.4, "r²SCAN-D4": 33.3, "LC-ωPBE-D3(BJ)": 44.5, "ωB97M-V in C-PCM": 48.2}, "energy_without_thermal_terms_by_ωB97M-V_kJ_per_mol": -41.8, "centre": "Si2", "centre's_charge": 1.91, "centre's_neighbours": [{"atoms": "Si2–O6", "group": "O(Si), which leaves", "length_ang": 1.766, "bond_order": 0.51, "charge": -0.99, "hydrogen_bonds_accepted": 1}, {"atoms": "Si2–O1", "group": "OH", "length_ang": 1.681, "bond_order": 0.68, "charge": -0.87, "hydrogen_bonds_accepted": 1, "angle_from_the_leaving_atom": 90}, {"atoms": "Si2–O3", "group": "OH", "length_ang": 1.685, "bond_order": 0.68, "charge": -0.88, "hydrogen_bonds_accepted": 1, "angle_from_the_leaving_atom": 90}, {"atoms": "Si2–O4", "group": "O(Si)", "length_ang": 1.669, "bond_order": 0.66, "charge": -1.01, "hydrogen_bonds_accepted": 0, "angle_from_the_leaving_atom": 90}, {"atoms": "Si2–F8", "group": "F", "length_ang": 1.747, "bond_order": 0.47, "charge": -0.65, "hydrogen_bonds_accepted": 0, "angle_from_the_leaving_atom": 180}]}, {"point": "saddle 2", "what": "Between the two ends of its descents, H27 moves from O11 to O4.", "unstable_mode_per_cm": "282i", "that_mode_mostly_changes": ["O11–H27", "O4–H27"], "free_energy_at_25_C_kJ_per_mol": {"ωB97M-V": 44.3, "PBE0-D3(BJ)": 47.3, "r²SCAN-D4": 37.1, "LC-ωPBE-D3(BJ)": 49.3, "ωB97M-V in C-PCM": 50.2}, "energy_without_thermal_terms_by_ωB97M-V_kJ_per_mol": -34.8, "note": "By ωB97M-V, with the thermal terms, it lies under a neighbouring minimum, and so is no barrier from that side.", "centre": "Si2", "centre's_charge": 1.92, "centre's_neighbours": [{"atoms": "Si2–O6", "group": "O(Si), which leaves", "length_ang": 1.656, "bond_order": 0.67, "charge": -1.01, "hydrogen_bonds_accepted": 0}, {"atoms": "Si2–O1", "group": "OH", "length_ang": 1.676, "bond_order": 0.69, "charge": -0.88, "hydrogen_bonds_accepted": 1, "angle_from_the_leaving_atom": 119}, {"atoms": "Si2–O3", "group": "OH", "length_ang": 1.668, "bond_order": 0.7, "charge": -0.88, "hydrogen_bonds_accepted": 1, "angle_from_the_leaving_atom": 121}, {"atoms": "Si2–O4", "group": "OH(Si)", "length_ang": 1.871, "bond_order": 0.42, "charge": -0.89, "hydrogen_bonds_accepted": 0, "angle_from_the_leaving_atom": 86}, {"atoms": "Si2–F8", "group": "F", "length_ang": 1.699, "bond_order": 0.51, "charge": -0.63, "hydrogen_bonds_accepted": 0, "angle_from_the_leaving_atom": 93}], "other_changing_bonds": [{"atoms": "O4–H27", "length_ang": 1.143, "bond_order": 0.48}, {"atoms": "O11–H27", "length_ang": 1.288, "bond_order": 0.35}]}, {"point": "intermediate 2", "what": "an adduct", "molecules": "Si₃H₉O₄F + 4 H₂O", "free_energy_at_25_C_kJ_per_mol": {"ωB97M-V": 45.2, "PBE0-D3(BJ)": 49.8, "r²SCAN-D4": 40.7, "LC-ωPBE-D3(BJ)": 51.2, "ωB97M-V in C-PCM": 50.0}, "energy_without_thermal_terms_by_ωB97M-V_kJ_per_mol": -36.3, "note": "It's the same molecule as intermediate 3, but for its conformer and any protons away from the centre, with a like group named as the one that leaves. So no saddle need be crossed between them.", "centre": "Si2", "centre's_charge": 1.92, "centre's_neighbours": [{"atoms": "Si2–O6", "group": "O(Si), which leaves", "length_ang": 1.653, "bond_order": 0.67, "charge": -1.01, "hydrogen_bonds_accepted": 0}, {"atoms": "Si2–O1", "group": "OH", "length_ang": 1.672, "bond_order": 0.69, "charge": -0.88, "hydrogen_bonds_accepted": 1, "angle_from_the_leaving_atom": 119}, {"atoms": "Si2–O3", "group": "OH", "length_ang": 1.664, "bond_order": 0.71, "charge": -0.88, "hydrogen_bonds_accepted": 1, "angle_from_the_leaving_atom": 121}, {"atoms": "Si2–O4", "group": "OH(Si)", "length_ang": 1.898, "bond_order": 0.39, "charge": -0.86, "hydrogen_bonds_accepted": 0, "angle_from_the_leaving_atom": 85}, {"atoms": "Si2–F8", "group": "F", "length_ang": 1.692, "bond_order": 0.52, "charge": -0.63, "hydrogen_bonds_accepted": 0, "angle_from_the_leaving_atom": 94}]}, {"point": "intermediate 3", "what": "an adduct", "molecules": "Si₃H₉O₄F + 4 H₂O", "free_energy_at_25_C_kJ_per_mol": {"ωB97M-V": 43.6, "PBE0-D3(BJ)": 47.7, "r²SCAN-D4": 40.0, "LC-ωPBE-D3(BJ)": 47.0, "ωB97M-V in C-PCM": 49.0}, "energy_without_thermal_terms_by_ωB97M-V_kJ_per_mol": -34.8, "note": "It's the same molecule as intermediate 2, but for its conformer and any protons away from the centre, with a like group named as the one that leaves. So no saddle need be crossed between them.", "centre": "Si2", "centre's_charge": 1.92, "centre's_neighbours": [{"atoms": "Si2–O6", "group": "OH(Si), which leaves", "length_ang": 1.899, "bond_order": 0.39, "charge": -0.86, "hydrogen_bonds_accepted": 0}, {"atoms": "Si2–O1", "group": "OH", "length_ang": 1.681, "bond_order": 0.67, "charge": -0.86, "hydrogen_bonds_accepted": 2, "angle_from_the_leaving_atom": 87}, {"atoms": "Si2–O3", "group": "OH", "length_ang": 1.655, "bond_order": 0.74, "charge": -0.91, "hydrogen_bonds_accepted": 0, "angle_from_the_leaving_atom": 90}, {"atoms": "Si2–O4", "group": "O(Si)", "length_ang": 1.654, "bond_order": 0.67, "charge": -1.01, "hydrogen_bonds_accepted": 0, "angle_from_the_leaving_atom": 85}, {"atoms": "Si2–F8", "group": "F", "length_ang": 1.689, "bond_order": 0.52, "charge": -0.63, "hydrogen_bonds_accepted": 0, "angle_from_the_leaving_atom": 178}]}, {"point": "saddle 3", "what": "Between the two ends of its descents, Si2–O6 breaks.", "unstable_mode_per_cm": "67i", "that_mode_mostly_changes": ["Si2–O6"], "free_energy_at_25_C_kJ_per_mol": {"ωB97M-V": 43.3, "PBE0-D3(BJ)": 49.8, "r²SCAN-D4": 43.3, "LC-ωPBE-D3(BJ)": 49.7, "ωB97M-V in C-PCM": 48.8}, "energy_without_thermal_terms_by_ωB97M-V_kJ_per_mol": -33.6, "note": "By ωB97M-V, with the thermal terms, it lies under a neighbouring minimum, and so is no barrier from that side.", "centre": "Si2", "centre's_charge": 1.94, "centre's_neighbours": [{"atoms": "Si2–O6", "group": "OH(Si), which leaves", "length_ang": 2.141, "bond_order": 0.26, "charge": -0.86, "hydrogen_bonds_accepted": 0}, {"atoms": "Si2–O1", "group": "OH", "length_ang": 1.644, "bond_order": 0.76, "charge": -0.9, "hydrogen_bonds_accepted": 0, "angle_from_the_leaving_atom": 85}, {"atoms": "Si2–O3", "group": "OH", "length_ang": 1.64, "bond_order": 0.74, "charge": -0.9, "hydrogen_bonds_accepted": 1, "angle_from_the_leaving_atom": 88}, {"atoms": "Si2–O4", "group": "O(Si)", "length_ang": 1.643, "bond_order": 0.67, "charge": -1.01, "hydrogen_bonds_accepted": 0, "angle_from_the_leaving_atom": 80}, {"atoms": "Si2–F8", "group": "F", "length_ang": 1.659, "bond_order": 0.55, "charge": -0.62, "hydrogen_bonds_accepted": 0, "angle_from_the_leaving_atom": 177}], "other_imaginary_modes_counted_as_real_per_cm": ["11i"]}, {"point": "the products' complex", "molecules": "Si₂H₅O₃F + SiH₄O + 4 H₂O", "free_energy_at_25_C_kJ_per_mol": {"ωB97M-V": 17.0, "PBE0-D3(BJ)": 14.4, "r²SCAN-D4": 11.6, "LC-ωPBE-D3(BJ)": 21.0, "ωB97M-V in C-PCM": 19.9}, "energy_without_thermal_terms_by_ωB97M-V_kJ_per_mol": -56.6, "centre": "Si2", "centre's_charge": 2.0, "centre's_neighbours": [{"atoms": "Si2–O6", "group": "OH(Si), which leaves", "length_ang": 3.517, "bond_order": 0, "charge": -0.9, "hydrogen_bonds_accepted": 1}, {"atoms": "Si2–O1", "group": "OH", "length_ang": 1.622, "bond_order": 0.77, "charge": -0.92, "hydrogen_bonds_accepted": 1}, {"atoms": "Si2–O3", "group": "OH", "length_ang": 1.617, "bond_order": 0.79, "charge": -0.93, "hydrogen_bonds_accepted": 0}, {"atoms": "Si2–O4", "group": "O(Si)", "length_ang": 1.61, "bond_order": 0.74, "charge": -1.02, "hydrogen_bonds_accepted": 0}, {"atoms": "Si2–F8", "group": "F", "length_ang": 1.611, "bond_order": 0.62, "charge": -0.59, "hydrogen_bonds_accepted": 0}]}], "barrier": {"at_25_C_kJ_per_mol": {"ωB97M-V": 59.5, "PBE0-D3(BJ)": 61.1, "r²SCAN-D4": 50.0, "LC-ωPBE-D3(BJ)": 64.1, "ωB97M-V in C-PCM": 69.3}, "range_over_the_methods_kJ_per_mol": 19.3, "that_range_as_percent_of_ωB97M-V's_barrier": 32, "by_ωB97M-V_it_runs": "from the separate reactants to saddle 1", "its_parts_by_ωB97M-V_kJ_per_mol": {"energy_in_a_vacuum": -20.2, "the_continuum": -1.0, "zero_point_energy": 16.7, "thermal_enthalpy": -5.7, "minus_T_times_entropy": 69.7}, "the_same_rise_by_the_structures'_B3LYP-D4_kJ_per_mol": 64.5}, "rates": [{"celsius": 25, "barrier_by_ωB97M-V_kJ_per_mol": 59.5, "log10_of_the_rate_per_second_with_1_mol_per_L_of_etchant": {"ωB97M-V": 2.4, "PBE0-D3(BJ)": 2.1, "r²SCAN-D4": 4.0, "LC-ωPBE-D3(BJ)": 1.6, "ωB97M-V in C-PCM": 0.6}, "log10_of_the_dilute_rate_constant_from_the_separate_reactants_by_ωB97M-V_L_per_mol_s": 2.4}, {"celsius": 80, "barrier_by_ωB97M-V_kJ_per_mol": 72.3, "log10_of_the_rate_per_second_with_1_mol_per_L_of_etchant": {"ωB97M-V": 2.2, "PBE0-D3(BJ)": 1.9, "r²SCAN-D4": 3.6, "LC-ωPBE-D3(BJ)": 1.5, "ωB97M-V in C-PCM": 0.7}}], "net_reaction": {"about": "That bond's reaction with the neutral reagent, between separate molecules in the continuum with no explicit water, each at 1 mol/L but for water, which is pure. Against eight measured equilibria, ωB97M-V's net reactions are 28 kJ/mol (109%) too favourable for the four in which HF replaces a borate's OH, and 6 (47%) off on average for the rest. Against the NBS tables (Wagman et al., J. Phys. Chem. Ref. Data 11, Suppl. 2, 1982), ωB97M-V in SMD hydrates a lone HF 14 kJ/mol (43%) too weakly, and a water 4 kJ/mol (16%) too strongly, which by itself makes the side with HF too high.", "smiles": "F + O[Si](O)(O[SiH3])O[SiH3] >> O[SiH3] + O[Si](O)(F)O[SiH3]", "free_energy_at_25_C_kJ_per_mol": {"ωB97M-V": -26.8, "PBE0-D3(BJ)": -24.6, "r²SCAN-D4": -29.7, "LC-ωPBE-D3(BJ)": -23.0, "CCSD(T)": -25.6, "ωB97M-V in C-PCM": -24.1}, "energy_without_thermal_terms_by_ωB97M-V_kJ_per_mol": -21.8}, "other_saddles_or_held_points": {"about": "These are the structures' own B3LYP-D4 energies, with no thermal terms, above the reactants' complex. None is on the paths above.", "list": [{"between": ["intermediate 1", "an adduct"], "is_a_saddle": true, "energy_kJ_per_mol": 31.1, "changing_bonds_ang": ["O–H 1.24", "O–H 1.18"]}, {"between": ["the products' complex", "intermediate 1"], "is_a_saddle": true, "energy_kJ_per_mol": 50.4, "changing_bonds_ang": ["Si–O 2.47"]}, {"between": ["the reactants' complex", "an adduct"], "is_a_saddle": true, "energy_kJ_per_mol": 55.0, "changing_bonds_ang": ["Si–F 2.10", "F–H 1.32", "O–H 1.48", "O–H 1.05", "O–H 1.07"]}]}, "starts_in_the_search": 9805, "series": ["Si–OSiH₃, with OH or OSiH₃ on the centre, in which what changes is the number of OSiH₃ groups on the centre", "Si(OSiH₃)–OSiH₃, with OH or F on the centre, in which what changes is the number of F groups on the centre", "Si(OSiH₃)(OH)₂–OSiH₃ with each etchant"], "structures_ang": {"the separate cluster": ["O -2.441 0.734 0.450", "Si -0.810 0.674 0.385", "O -0.113 2.071 0.872", "O -0.294 0.429 -1.129", "Si 0.935 0.482 -2.228", "O -0.396 -0.566 1.340", "Si 0.429 -1.984 1.510", "H -2.897 1.464 0.005", "H -0.295 2.407 1.763", "H 0.892 1.777 -2.947", "H 2.237 0.339 -1.533", "H 0.745 -0.633 -3.183", "H 1.373 -1.848 2.644", "H 1.174 -2.278 0.263", "H -0.540 -3.069 1.789"], "the reactants' complex": ["O -1.106 0.675 0.412", "Si -0.721 -0.413 -0.748", "O 0.896 -0.642 -0.850", "O -1.199 0.103 -2.206", "Si -0.813 0.554 -3.743", "O -1.521 -1.772 -0.389", "Si -1.717 -3.165 0.465", "F 2.193 -1.201 1.363", "O 2.305 1.759 -1.304", "O 1.433 0.565 2.732", "O 0.863 2.466 0.880", "O -1.165 -0.028 3.105", "H -0.473 1.426 0.562", "H 1.397 -0.913 -0.037", "H -0.355 -0.627 -4.513", "H -2.028 1.123 -4.367", "H 0.265 1.572 -3.712", "H -0.512 -4.016 0.316", "H -2.904 -3.867 -0.073", "H -1.925 -2.847 1.899", "H 1.855 -0.383 2.015", "H 1.890 0.869 -1.285", "H 2.008 2.151 -2.140", "H 1.309 1.340 2.123", "H 0.504 0.313 2.997", "H 0.750 3.414 1.044", "H 1.437 2.376 0.075", "H -1.320 0.141 2.148", "H -1.349 -0.973 3.227"], "saddle 1": ["O 0.631 -1.020 0.660", "Si 0.026 0.476 1.047", "O -0.523 1.506 -0.129", "O -1.439 0.018 1.658", "Si -2.211 -1.275 2.301", "O 0.754 1.199 2.318", "Si 2.201 1.927 2.637", "F 1.955 1.031 0.001", "O -0.489 -2.742 -1.130", "O -2.182 0.672 -2.110", "O -0.333 -0.912 -2.927", "O 1.900 0.207 -2.427", "H 1.536 -0.959 0.312", "H 0.218 1.915 -0.605", "H -2.483 -2.295 1.257", "H -3.497 -0.808 2.871", "H -1.397 -1.898 3.376", "H 2.401 3.152 1.831", "H 3.342 0.997 2.477", "H 2.129 2.324 4.067", "H -1.682 1.066 -1.353", "H -0.139 -2.194 -0.385", "H -1.406 -2.946 -0.886", "H -2.409 1.414 -2.692", "H 0.569 -0.436 -2.729", "H -1.084 -0.258 -2.683", "H -0.416 -1.688 -2.260", "H 2.074 0.962 -3.009", "H 1.951 0.564 -1.487"], "intermediate 1": ["O -0.913 -1.147 -0.641", "Si -0.982 -0.288 0.803", "O -0.024 -0.763 2.105", "O -2.004 1.024 0.945", "Si -3.580 1.258 1.350", "O 0.305 0.776 0.227", "Si 0.137 2.365 -0.199", "F -2.251 -1.349 1.365", "O 2.620 -1.003 -2.580", "O 2.395 -1.965 1.680", "O 0.036 -0.459 -3.074", "O 2.621 -0.195 -0.163", "H -1.544 -1.880 -0.691", "H -0.491 -1.370 2.699", "H -3.849 2.710 1.207", "H -4.491 0.511 0.448", "H -3.846 0.858 2.754", "H 1.454 2.766 -0.757", "H -0.158 3.242 0.959", "H -0.889 2.563 -1.251", "H 2.983 -1.826 2.439", "H 2.738 -1.960 -2.684", "H 1.675 -0.819 -2.842", "H 2.672 -0.952 0.521", "H 1.524 -1.571 1.942", "H -0.125 0.482 -3.239", "H -0.347 -0.640 -2.178", "H 2.656 -0.579 -1.121", "H 1.679 0.210 -0.025"], "saddle 2": ["O -1.657 -0.826 -0.083", "Si -0.653 0.095 -1.059", "O -0.072 1.551 -0.488", "O 0.798 -0.791 -0.278", "Si 1.838 -1.819 -1.109", "O -0.114 -0.532 -2.494", "Si -0.566 -0.515 -4.078", "F -1.969 0.886 -1.786", "O -1.046 2.337 2.076", "O -1.475 -0.428 2.635", "O 1.160 -0.552 2.114", "O 1.664 2.046 2.529", "H -1.321 1.458 2.410", "H 0.813 1.517 -0.097", "H 2.624 -1.090 -2.125", "H 2.755 -2.325 -0.060", "H 1.108 -2.956 -1.706", "H -0.551 0.866 -4.617", "H -1.919 -1.097 -4.248", "H 0.420 -1.341 -4.813", "H -2.597 -0.671 -0.263", "H -1.653 -0.677 1.697", "H -0.876 2.175 1.125", "H -2.032 -1.000 3.184", "H 0.243 -0.598 2.492", "H 1.454 0.387 2.293", "H 0.974 -0.674 0.846", "H 0.705 2.284 2.477", "H 1.945 2.288 3.425"], "intermediate 2": ["O -1.661 -0.829 -0.078", "Si -0.678 0.096 -1.065", "O -0.080 1.541 -0.495", "O 0.797 -0.807 -0.283", "Si 1.862 -1.806 -1.132", "O -0.128 -0.540 -2.488", "Si -0.564 -0.527 -4.079", "F -1.991 0.882 -1.787", "O -1.032 2.341 2.083", "O -1.502 -0.403 2.647", "O 1.166 -0.584 2.153", "O 1.682 2.049 2.540", "H -1.313 1.461 2.413", "H 0.807 1.506 -0.109", "H 2.623 -1.038 -2.137", "H 2.787 -2.304 -0.088", "H 1.147 -2.945 -1.741", "H -0.543 0.854 -4.617", "H -1.915 -1.109 -4.258", "H 0.431 -1.354 -4.800", "H -2.605 -0.685 -0.250", "H -1.666 -0.659 1.709", "H -0.870 2.184 1.130", "H -2.103 -0.938 3.187", "H 0.250 -0.616 2.522", "H 1.464 0.348 2.327", "H 0.959 -0.708 0.781", "H 0.721 2.278 2.482", "H 1.956 2.310 3.432"], "intermediate 3": ["O -0.554 -1.477 0.220", "Si -0.897 -0.258 1.325", "O 0.006 -0.147 2.707", "O -1.957 0.938 0.899", "Si -3.566 1.264 1.048", "O 0.389 0.788 0.399", "Si 0.041 2.247 -0.378", "F -2.075 -1.182 2.107", "O 2.572 -0.033 -2.597", "O 1.991 -2.673 0.568", "O 0.019 -0.997 -2.460", "O 2.687 -0.086 0.095", "H -1.141 -2.245 0.298", "H 0.797 0.406 2.652", "H -3.804 2.559 0.370", "H -4.376 0.206 0.397", "H -3.949 1.374 2.476", "H -0.937 2.056 -1.466", "H 1.344 2.655 -0.953", "H -0.408 3.264 0.592", "H 2.061 -3.000 1.478", "H 3.109 -0.684 -3.073", "H 1.648 -0.389 -2.620", "H 2.600 -1.045 0.328", "H 1.062 -2.371 0.476", "H -0.640 -0.358 -2.772", "H -0.196 -1.140 -1.510", "H 2.782 -0.077 -0.896", "H 1.392 0.405 0.288"], "saddle 3": ["O 0.497 -2.614 -1.511", "Si -0.526 -1.585 -0.738", "O -0.939 -0.147 -1.411", "O -0.756 -1.739 0.882", "Si -1.899 -2.285 1.938", "O 1.257 -0.636 -0.032", "Si 1.495 -0.262 1.585", "F -1.903 -2.379 -1.214", "O 2.818 0.496 -1.764", "O 0.619 2.042 -1.908", "O -2.340 1.583 0.338", "O -0.186 3.286 0.352", "H 1.442 -2.475 -1.357", "H -0.284 0.577 -1.567", "H -1.375 -2.047 3.302", "H -3.167 -1.539 1.753", "H -2.142 -3.734 1.739", "H 1.664 -1.492 2.386", "H 2.750 0.528 1.630", "H 0.385 0.560 2.109", "H 1.907 -0.248 -0.709", "H 2.937 -0.032 -2.568", "H 2.123 1.165 -1.983", "H 0.305 2.562 -2.662", "H 0.406 2.575 -1.096", "H -1.958 0.900 -0.256", "H -2.544 1.114 1.161", "H 0.383 3.127 1.121", "H -0.969 2.695 0.480"], "the products' complex": ["O -0.637 1.362 1.696", "Si -1.842 0.739 0.808", "O -2.167 -0.794 1.205", "O -1.558 0.907 -0.768", "Si -1.322 1.720 -2.181", "O -0.474 -2.357 -0.149", "Si -0.597 -2.360 -1.804", "F -3.186 1.546 1.176", "O 2.338 0.475 -0.781", "O 0.961 -0.320 3.197", "O 1.791 -1.586 0.975", "O 1.201 2.645 0.375", "H 0.329 0.293 2.754", "H -1.581 -1.474 0.775", "H -2.131 1.063 -3.233", "H -1.749 3.130 -2.020", "H 0.111 1.664 -2.543", "H -2.035 -2.217 -2.122", "H 0.174 -1.236 -2.393", "H -0.085 -3.635 -2.366", "H 0.074 1.911 1.229", "H 1.831 0.273 -1.582", "H 2.482 -2.240 1.163", "H 0.413 -0.871 3.777", "H 0.411 -2.144 0.268", "H 1.862 3.088 0.928", "H 2.171 -0.286 -0.175", "H 1.539 -1.182 1.850", "H 1.676 1.886 -0.058"]}, "run_times": ["search by a learned potential (OrbMol-v2) plus a model of solvation (29 atoms): 826 s on 32 vCPUs (AMD EPYC).", "convergence of saddles, with the descents to their ends, by B3LYP-D4 in C-PCM water, in PySCF, 7 runs (29 atoms): 247 to 4,672 s each on 8 vCPUs (AMD EPYC, Intel Xeon).", "relaxation of the lowest candidates by B3LYP-D4 in C-PCM water, in PySCF, 6 runs (29 atoms): 203 to 832 s each on 8 vCPUs (AMD EPYC, Intel Xeon).", "vibrations by B3LYP-D4 in C-PCM water, in PySCF, 8 runs (29 atoms): 491 to 676 s each on 32 vCPUs (AMD EPYC, Intel Xeon).", "def2-TZVPD single points in PySCF, in four functionals in SMD water, and in ωB97M-V also in C-PCM and a vacuum, 10 runs (29 atoms): 495 to 760 s each on 8 vCPUs (AMD EPYC, Intel Xeon).", "search by a learned potential (OrbMol-v2) plus a model of solvation, 3 runs (11 to 15 atoms): 97 to 386 s each on 16 vCPUs (AMD EPYC).", "relaxation of the lowest candidates by B3LYP-D4 in C-PCM water, in PySCF, 5 runs (2 to 15 atoms): 12 to 315 s each on 4 vCPUs (AMD EPYC, Intel Xeon).", "vibrations by B3LYP-D4 in C-PCM water, in PySCF (15 atoms): 145 s on 16 vCPUs (AMD EPYC).", "vibrations by B3LYP-D4 in C-PCM water, in PySCF, 4 runs (2 to 14 atoms): 7 to 245 s each on 4 vCPUs (AMD EPYC).", "search by a learned potential (OrbMol-v2) plus a model of solvation, 2 runs (2 to 6 atoms): 11 to 18 s each on 4 vCPUs (AMD EPYC).", "def2-TZVPD single points in PySCF, in four functionals in SMD water, and in ωB97M-V also in C-PCM and a vacuum, 5 runs (2 to 15 atoms): 11 to 253 s each on 4 vCPUs (AMD EPYC)."]}